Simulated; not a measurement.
{"formula": "InAs", "space_group": "F-43m", "property": "point defect", "of": {"defect": "Sb on In's site"}, "method": {"name": "HSE06 supercell at one k-point, with the atoms relaxed from where r²SCAN+rVV10 left them after a search in PBEsol, and corrected for its size, with r²SCAN+rVV10's changes of energy in a larger supercell of 128 atoms", "program": "VASP 6.6.1, with our DFT code for the band gap and the permittivities, and pydefect 0.10.1 for the correction", "known_error": "This sort of defect wasn't checked systematically, but donors' levels deeper than 0.1 eV were 0.3 eV from measured ones on average, and anion vacancies' 0.5 eV; those tests had no larger supercell and no relaxation in the hybrid. This method failed a later check on impurities in Ge, which was that check's only host with a gap under 1 eV. It missed 9 of 19 measured levels, and we allowed at most a fifth. With each missed one put at a band edge, it was off by 31% of the gap on average, and a guess of mid-gap by 24%. That leaves out 11 more, which it hadn't settled or hadn't been run for."}, "notes": ["Charges from +2 to −2 were calculated, in a supercell of 54 atoms whose images lie 12.9 Å apart. There, at one mean-value k-point, away from Γ, VASP relaxed 17 defect structures with PBEsol, and then, with r²SCAN+rVV10, the best at each charge that the defect held. A relaxation stops, often at its first step in the second functional, once it is predicted to gain under 4 meV more in the first or 8 meV in the second, and that gain is counted. One that runs out of steps may have up to 50 meV left. The size correction (after Kumagai and Oba) uses a static permittivity of 14.9, from our DFT code's perturbation theory with r²SCAN. That functional gives this crystal a direct gap of only 0.15 eV, so the permittivity is a rough one, from a coarse k-mesh that avoids the points of high symmetry.", "Only the nearest neighbours are listed, so longer bonds may be left out."], "caution": "Some of these results are doubtful; see the notes after them.", "structure": {"cell": {"a": 6.082}, "sites": [["In", "4a", 0, 0, 0], ["As", "4c", 0.25, 0.25, 0.25]], "relaxed_in": "r²SCAN+rVV10", "starting_structure": "a measured one from the Crystallography Open Database"}, "values": {"host_band_gap_eV": 0.43, "stable_charges": null, "transition_levels": [{"charges": "+2/+1", "above_valence_band_eV": null, "below_conduction_band_eV": null}, {"charges": "+1/0", "above_valence_band_eV": null, "below_conduction_band_eV": null}]}, "ground_state": {"method": "r²SCAN+rVV10", "program": "our DFT code", "energy_above_hull_meV_per_atom": 0, "magnetic_order": "none"}, "notes_on_the_results": {"notes": ["VASP then relaxed the perfect cell and five of the defect's structures in HSE06, on the same lattice but without dispersion forces. The perfect cell's atoms hardly moved. The valence-band top is the perfect cell's highest level, moved by r²SCAN's step from its k-point to the true top, and the gap of 0.4 eV is HSE06's by our DFT code.", "With r²SCAN+rVV10, VASP also relaxed the states that are stable or nearly so in a larger supercell, of 128 atoms whose images lie 17.2 Å apart, and corrected them likewise. That changed their energies by −0.03 eV at +2, +0.03 eV at +1 and +0.10 eV at 0. HSE06 wasn't run in that cell, and its energies at those charges are given the same changes.", "As the Fermi level rises through the gap, the defect's charge seems to go from +2 to +1, then 0. (+2/+1) isn't settled: at a charge of +1, the search for a trapped electron found only one that has at most a quarter of its orbital on any one atom, and whose depth this method can't give. (+1/0) isn't settled: at a charge of +1, the search for a trapped electron found only one that has at most a quarter of its orbital on any one atom, and whose depth this method can't give. It isn't known whether the defect can turn negative.", "Counting from the valence-band top, the study from r²SCAN+rVV10's energies, in the same gap, has (+2/+1) at 0.42 eV; (+1/0) not settled.", "At a charge of +2, it has 4 As at 2.63 Å, where In had 4 As at 2.63 Å.", "The defect's own relaxation in HSE06 gained 0.01 eV at +2, 0.00 eV at +1, 0.01 eV at 0, 0.03 eV at −1 and 0.04 eV at −2.", "These further numbers aren't settled. By HSE06's own states, at +2, +1, 0, −1 and −2, (+2/+1) lies 0.21 eV inside the conduction band, and (+1/0) lies 0.53 eV inside the conduction band.", "This defect has settled charges or levels only in r²SCAN+rVV10, so no other functional confirms them.", "Across a series of dopants on In's site in this crystal, r²SCAN+rVV10 and HSE06 only partly agree on the trend of the levels that both give as values. Among 14 dopants, 27 pairs of those levels have the same charges and lie at least 5% of the gap apart in some functional, and both put 20 of these pairs in the same order. That leaves out any level that one of them doesn't settle, on which they may agree less. On whether a dopant can turn positive, negative, both or neither anywhere in the gap, they agree for 20 of the 21 whose stable charges both give. DD-RSH-CAM has too few of those levels to be compared.", "The remaining notes are on the crystal's structure and ground state.", "In r²SCAN+rVV10, a gap as narrow as this crystal's is often half the real one, or less."]}, "run_times": {"this_property": ["Our DFT code, r²SCAN single point, 2 runs (2 atoms): 2 s (6×6×6 k-mesh) and 6 s (9×9×9 k-mesh) on 4 vCPUs (AMD EPYC 9R45).", "Our DFT code, r²SCAN single point with band energies, 4 runs (2 atoms, 7×7×7 k-mesh): from 3 s (bands at 2 k-points) to 5 s (bands at 4 k-points) on 4 vCPUs, summing to 16 s.", "Our DFT code, HSE06 single point with band energies, 2 runs (2 atoms, 7×7×7 k-mesh): 5 s (bands at 1 k-point) and 17 s (bands at 2 k-points) on 16 vCPUs (AMD EPYC).", "Our DFT code, r²SCAN DFPT permittivity and Born charges with their ground state (2 atoms, 5×5×5 k-mesh): 16 s on 4 vCPUs (Intel Xeon Platinum 8488C).", "Our DFT code, r²SCAN DFPT Γ-point phonons with their ground state (2 atoms, 5×5×5 k-mesh): 31 s on 4 vCPUs (Intel Xeon Platinum 8259CL).", "pydefect, finite-size charge corrections, 28 runs: 1 to 4 s each on 4 vCPUs (AMD EPYC), summing to 63 s.", "Its runs, timed or not, include those on the perfect crystal, and the semilocal search for the defect's structures."]}}